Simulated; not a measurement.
{"formula": "Cu6SnO8", "space_group": "Fm-3m", "property": "a calculation that gave no result", "of": {"calculation": "magnetocrystalline anisotropy", "settings": {"functional": "r2SCAN", "self-consistent": false}}, "method": {"name": "magnetocrystalline anisotropy, for the crystal as relaxed in r²SCAN+U (U = 3 eV on Cu)", "program": "dft"}, "notes": ["The remaining notes are on the crystal's structure and ground state.", "In our tests on ten oxides and oxychlorides of divalent Cu, the gap in r²SCAN with a U missed measured ones by 0.4 eV on average, and was from 1.0 too narrow to 0.4 too wide.", "r²SCAN+U can choose the wrong magnetic order, or give one to a crystal that really has none."], "caution": "The crystal's structure or ground state is in some doubt; see the notes after the results.", "structure": {"cell": {"a": 9.167}, "sites": [["Cu", "24d", 0, 0.25, 0.25], ["Sn", "4a", 0, 0, 0], ["O", "32f", 0.1391, 0.1391, 0.1391]], "relaxed_in": "r²SCAN+U (U = 3 eV on Cu)", "starting_structure": "a calculated one from the Materials Project"}, "ground_state": {"method": "r²SCAN+U", "program": "dft", "energy_above_hull_meV_per_atom": 57, "magnetic_order": "antiferromagnetic"}, "notes_on_the_results": {"notes": ["The anisotropy is not settled, since second variation couldn't be solved, and self-consistent runs alone aren't made for an order of so low a symmetry. The finest k-mesh has 48 points, with a smearing of 0.05 eV.", "The remaining notes are on the crystal's structure and ground state.", "The crystal's relaxation began in space group R-3m with 15 atoms in the primitive cell, and ended within 0.03 Å of the higher symmetry of space group Fm-3m.", "In its magnetic order, a distortion shifts atoms by up to 0.07 Å, which is averaged out in the structure that is given."]}, "run_times": {"this_calculation": ["r²SCAN single point with force-theorem magnetic anisotropy, stopped by an error (30 atoms, 24 k-points, spin-polarised): 1.8 min on 16 vCPUs (AMD EPYC).", "r²SCAN single point, 2 runs (30 atoms, spin-polarised): 42 s (24 k-points) and 56 s (48 k-points) on 16 vCPUs (AMD EPYC).", "pymatgen, Ewald sums of magnetic dipoles: 1 s on 4 vCPUs (AMD EPYC).", "Together these used 55 vCPU-minutes."]}}